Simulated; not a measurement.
{"formula": "LaTiOSe2", "space_group": "C2/m", "property": "band gap", "method": {"name": "HSE06, without phonons or spin–orbit coupling", "program": "dft", "known_error": "In our tests on seven magnetic oxides of Ti or V, HSE06's gap was 0.9 to 2.2 eV wider than the measured one."}, "notes": ["The least direct gap is taken within one spin.", "Whether the gap is direct is judged in the zone of the magnetic cell, which is twice as large as the crystal's primitive cell and folds its bands.", "HSE06 can hold up moments and open a false gap in a compound that is really a metal, as many with one d electron or a mixed valence are.", "The remaining notes are on the crystal's structure and ground state.", "r²SCAN can choose the wrong magnetic order, or give one to a crystal that really has none."], "values": {"band_gap_eV": 1.1, "gap_type": "between opposite spins", "least_direct_gap_eV": 1.55, "sizes_of_the_largest_moments_within_atomic_spheres_μB": {"Ti": 0.81}}, "structure": {"cell": {"a": 11.735, "b": 3.939, "c": 8.582, "beta": 90.55}, "sites": [["La", "4i", 0.2294, 0, 0.3007], ["Ti", "2a", 0, 0, 0], ["Ti", "2d", 0, 0.5, 0.5], ["O", "4i", 0.3391, 0, 0.5579], ["Se", "4i", 0.0517, 0, 0.7017], ["Se", "4i", 0.3584, 0, 0.9581]], "relaxed_in": "r²SCAN", "starting_structure": "a calculated one, made by putting other elements into a structure from the Materials Project or the Crystallography Open Database and relaxing it with the learned potential PET-OMat"}, "ground_state": {"method": "r²SCAN", "program": "dft", "energy_above_hull_meV_per_atom": 17, "band_gap_eV": 0.28, "magnetic_order": "ferrimagnetic", "kind_of_order_is_decided_in_this_method": null}, "notes_on_the_results": {"notes": ["The valence top is in the majority spin, and the conduction bottom in the other.", "The remaining notes are on the crystal's structure and ground state.", "An antiferromagnet with a longer period may be lower."]}, "run_times": {"this_property": ["HSE06 single point with band energies, 2 runs (20 atoms, 24 k-points, spin-polarised): 3.8 min (bands at 7 k-points) and 6.0 min (bands at 8 k-points) on 16 vCPUs (Intel Xeon).", "PBEsol+U single point (20 atoms, 8 k-points, spin-polarised): 33 s on 4 vCPUs (Intel Xeon).", "PBEsol+U single point (20 atoms, 8 k-points, spin-polarised): 45 s on 16 vCPUs (Intel Xeon).", "PBEsol+U search for the lowest filling of the orbitals (20 atoms, 8 k-points, spin-polarised, light settings): 9.1 min on 4 vCPUs (Intel Xeon).", "HSE06 single point with band energies (20 atoms, 24 k-points, bands at 8 k-points, spin-polarised): 45 min on 16 vCPUs (Intel Xeon).", "Together these used 15 vCPU-hours."]}}